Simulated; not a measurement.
{"formula": "Li2IrO3", "space_group": "C2/m", "property": "magnetic order and moments", "units": {"net spin moment": "μB per formula unit", "spin moment of Ir": "μB"}, "notes": ["An atom's calculated moment is the spin within a sphere whose radius is about 0.4 of its shortest bond. That isn't what is measured: in an ionic crystal it leaves out part of the ion's spin, a tenth in one test. So no difference from a measured moment is worked out.", "A ground state's magnetic order is among collinear orders.", "A ground state's net spin moment is of the spins alone.", "A ground state's spin moment of Ir is of the spin within an atomic sphere.", "A hybrid's magnetic order is among a few collinear orders from r²SCAN's search.", "The starting structure is a calculated one from the Open Quantum Materials Database, with 12 atoms in the primitive cell.", "Each ground state has the lowest of a few collinear magnetic orders, which needn't be the real crystal's.", "A method without structure_from relaxed the crystal itself. Its time sums all of its runs on this crystal, with any search of magnetic orders. A method with structure_from starts from that ground state, whose runs its time leaves out, and so does one with relaxed_again_from, which then relaxes the crystal by its own method. Runs on elements and free atoms, which many crystals share, are mostly left out too. Machines differ, so like runs' times can differ severalfold. K-points are counted before symmetry."], "notes_on_several_methods": [{"methods": ["LDA", "PBEsol", "optB86b-vdW", "PBE+D3", "rev-vdW-DF2", "revPBE+D3", "vdW-DF-cx", "vdW-DF3-opt2"], "note": "The ground state's runs didn't search the filling of the open d or f shell, so a state of lower energy, perhaps with a gap, may have been missed."}], "calculated": {"the local density approximation": [{"method": "LDA", "program": "our DFT code", "qualified_as": {"magnetic order": "undecided", "net spin moment": "in its own antiferromagnetic order"}, "values": {"magnetic order": "antiferromagnetic", "net spin moment": 0.0, "spin moment of Ir": 0.24}, "vCPU_hours": 0.89, "longest_run": "Our DFT code, LDA relaxation (24 atoms, 432 k-points, spin-polarised, 6 steps): 76 s on 16 vCPUs (Intel Xeon)"}], "GGAs": [{"method": "AM05", "program": "VASP 6.6.1", "values": {"magnetic order": "none", "net spin moment": 0.0, "spin moment of Ir": 0.0}}, {"method": "BLYP", "program": "our DFT code", "values": {"magnetic order": "none", "net spin moment": 0.0, "spin moment of Ir": 0.0}, "vCPU_hours": 0.54, "longest_run": "Our DFT code, BLYP single point (24 atoms, 72 k-points, spin-polarised, light settings): 21 s on 4 vCPUs (Intel Xeon)"}, {"method": "PBE", "program": "our DFT code", "values": {"magnetic order": "none", "net spin moment": 0.0, "spin moment of Ir": 0.0}, "vCPU_hours": 0.42, "longest_run": "Our DFT code, PBE relaxation (12 atoms, 360 k-points, spin-polarised, 16 steps): 23 s on 16 vCPUs (AMD EPYC)"}, {"method": "PBEsol", "program": "our DFT code", "qualified_as": {"magnetic order": "undecided", "net spin moment": "in its own antiferromagnetic order"}, "values": {"magnetic order": "antiferromagnetic", "net spin moment": 0.0, "spin moment of Ir": 0.43}, "vCPU_hours": 1.1, "longest_run": "Our DFT code, PBEsol single point (12 atoms, 192 k-points, spin-polarised, light settings): 60 s on 4 vCPUs (Intel Xeon)"}, {"method": "revPBE", "program": "our DFT code", "values": {"magnetic order": "none", "net spin moment": 0.0, "spin moment of Ir": 0.0}, "vCPU_hours": 0.44, "longest_run": "Our DFT code, revPBE relaxation (12 atoms, 360 k-points, spin-polarised, 16 steps): 32 s on 16 vCPUs (AMD EPYC)"}, {"method": "RPBE", "program": "our DFT code", "values": {"magnetic order": "none", "net spin moment": 0.0, "spin moment of Ir": 0.0}, "vCPU_hours": 0.64, "longest_run": "Our DFT code, RPBE relaxation (12 atoms, 360 k-points, spin-polarised, 16 steps): 64 s on 16 vCPUs (Intel Xeon)"}], "GGAs with dispersion forces": [{"method": "BEEF-vdW", "program": "VASP 6.6.1", "values": {"magnetic order": "none", "net spin moment": 0.0, "spin moment of Ir": 0.0}}, {"method": "optB86b-vdW", "program": "VASP 6.6.1", "qualified_as": {"magnetic order": "undecided"}, "values": {"magnetic order": "ferromagnetic", "net spin moment": 0.98, "spin moment of Ir": 0.51}}, {"method": "optB88-vdW", "program": "VASP 6.6.1", "values": {"magnetic order": "none", "net spin moment": 0.0, "spin moment of Ir": 0.0}}, {"method": "PBE+D3", "program": "our DFT code", "qualified_as": {"magnetic order": "undecided", "net spin moment": "in its own antiferromagnetic order"}, "values": {"magnetic order": "antiferromagnetic", "net spin moment": 0.0, "spin moment of Ir": 0.46}, "vCPU_hours": 1.0, "longest_run": "Our DFT code, PBE+D3 single point (12 atoms, 192 k-points, spin-polarised, light settings): 51 s on 4 vCPUs (Intel Xeon)"}, {"method": "rev-vdW-DF2", "program": "VASP 6.6.1", "qualified_as": {"magnetic order": "undecided"}, "values": {"magnetic order": "ferromagnetic", "net spin moment": 0.98, "spin moment of Ir": 0.51}}, {"method": "revPBE+D3", "program": "our DFT code", "qualified_as": {"magnetic order": "undecided", "net spin moment": "in its own antiferromagnetic order"}, "values": {"magnetic order": "antiferromagnetic", "net spin moment": 0.0, "spin moment of Ir": 0.47}, "vCPU_hours": 1.1, "longest_run": "Our DFT code, revPBE+D3 single point (12 atoms, 192 k-points, spin-polarised, light settings): 35 s on 16 vCPUs (Intel Xeon)"}, {"method": "rVV10", "program": "VASP 6.6.1", "values": {"magnetic order": "none", "net spin moment": 0.0, "spin moment of Ir": 0.0}}, {"method": "vdW-DF-cx", "program": "VASP 6.6.1", "qualified_as": {"magnetic order": "undecided"}, "values": {"magnetic order": "ferromagnetic", "net spin moment": 0.97, "spin moment of Ir": 0.5}}, {"method": "vdW-DF2", "program": "VASP 6.6.1", "values": {"magnetic order": "none", "net spin moment": 0.0, "spin moment of Ir": 0.0}}, {"method": "vdW-DF3-opt2", "program": "VASP 6.6.1", "qualified_as": {"magnetic order": "undecided"}, "values": {"magnetic order": "ferromagnetic", "net spin moment": 0.96, "spin moment of Ir": 0.5}}], "meta-GGAs": [{"method": "LAK", "program": "VASP 6.6.1", "qualified_as": {"net spin moment": "in its own antiferromagnetic order"}, "values": {"magnetic order": "antiferromagnetic", "net spin moment": 0.0, "spin moment of Ir": 0.53}}, {"method": "MS2", "program": "VASP 6.6.1", "values": {"magnetic order": "none", "net spin moment": 0.0, "spin moment of Ir": 0.0}}, {"method": "r²SCAN", "program": "our DFT code", "values": {"magnetic order": "none", "net spin moment": 0.0, "spin moment of Ir": 0.0}, "vCPU_hours": 2.6, "longest_run": "Our DFT code, r²SCAN relaxation (24 atoms, 192 k-points, spin-polarised, 13 steps): 98 s on 16 vCPUs (AMD EPYC)"}, {"method": "r²SCAN", "program": "VASP 6.6.1", "qualified_as": {"net spin moment": "in its own antiferromagnetic order"}, "values": {"magnetic order": "antiferromagnetic", "net spin moment": 0.0, "spin moment of Ir": 0.48}}, {"method": "r²SCAN+D3", "program": "our DFT code", "values": {"magnetic order": "none", "net spin moment": 0.0, "spin moment of Ir": 0.0}, "vCPU_hours": 2.5, "longest_run": "Our DFT code, r²SCAN+D3 single point (12 atoms, 192 k-points, spin-polarised, light settings): 2.4 min on 4 vCPUs (Intel Xeon)"}, {"method": "r²SCAN+D4", "program": "our DFT code", "values": {"magnetic order": "none", "net spin moment": 0.0, "spin moment of Ir": 0.0}, "vCPU_hours": 3.5, "longest_run": "Our DFT code, r²SCAN+D4 single point (12 atoms, 192 k-points, spin-polarised, light settings): 2.2 min on 4 vCPUs (Intel Xeon)"}, {"method": "r²SCAN+rVV10", "program": "our DFT code", "values": {"magnetic order": "none", "net spin moment": 0.0, "spin moment of Ir": 0.0}, "vCPU_hours": 2.7, "longest_run": "Our DFT code, r²SCAN+rVV10 relaxation (24 atoms, 192 k-points, spin-polarised, 14 steps): 1.9 min on 16 vCPUs (Intel Xeon)"}, {"method": "SCAN", "program": "VASP 6.6.1", "qualified_as": {"net spin moment": "in its own antiferromagnetic order"}, "values": {"magnetic order": "antiferromagnetic", "net spin moment": 0.0, "spin moment of Ir": 0.49}}], "hybrid functionals": [{"method": "B3LYP", "program": "our DFT code", "values": {"magnetic order": "none", "net spin moment": 0.0, "spin moment of Ir": 0.0}, "vCPU_hours": 36, "longest_run": "Our DFT code, B3LYP relaxation (24 atoms, 40 k-points, spin-polarised, 8 steps): 88 min on 16 vCPUs (Intel Xeon)"}, {"method": "HSE06", "program": "our DFT code", "qualified_as": {"magnetic order": "its energy against the other sort of order wasn't established"}, "values": {"magnetic order": "ferromagnetic", "net spin moment": 1.0, "spin moment of Ir": 0.53}, "vCPU_hours": 29, "longest_run": "Our DFT code, HSE06 relaxation (24 atoms, 40 k-points, spin-polarised, 12 steps): 63 min on 16 vCPUs (AMD EPYC)"}, {"method": "HSE06+D3", "program": "our DFT code", "qualified_as": {"net spin moment": "in its own antiferromagnetic order"}, "values": {"net spin moment": 0.0, "spin moment of Ir": 0.58}, "magnetic_order": "antiferromagnetic", "vCPU_hours": 33, "longest_run": "Our DFT code, HSE06+D3 relaxation (24 atoms, 48 k-points, spin-polarised, 9 steps): 73 min on 16 vCPUs (Intel Xeon)"}, {"method": "HSEsol", "program": "our DFT code", "qualified_as": {"net spin moment": "in its own antiferromagnetic order"}, "values": {"net spin moment": 0.0, "spin moment of Ir": 0.57}, "magnetic_order": "antiferromagnetic", "vCPU_hours": 38, "longest_run": "Our DFT code, HSEsol relaxation (24 atoms, 40 k-points, spin-polarised, 9 steps): 1.7 h on 16 vCPUs (Intel Xeon)"}, {"method": "PBE0", "program": "our DFT code", "qualified_as": {"magnetic order": "undecided", "net spin moment": "in its own antiferromagnetic order"}, "values": {"magnetic order": "antiferromagnetic", "net spin moment": 0.0, "spin moment of Ir": 0.52}, "vCPU_hours": 46, "longest_run": "Our DFT code, PBE0 relaxation (24 atoms, 40 k-points, spin-polarised, 11 steps): 1.9 h on 16 vCPUs (Intel Xeon)"}, {"method": "r²SCAN0", "program": "our DFT code", "qualified_as": {"magnetic order": "undecided", "net spin moment": "in its own antiferromagnetic order"}, "values": {"magnetic order": "antiferromagnetic", "net spin moment": 0.0, "spin moment of Ir": 0.53}, "vCPU_hours": 35, "longest_run": "Our DFT code, r²SCAN0 relaxation (24 atoms, 40 k-points, spin-polarised, 9 steps): 75 min on 16 vCPUs (AMD EPYC)"}, {"method": "r²SCANh", "program": "our DFT code", "values": {"magnetic order": "none", "net spin moment": 0.0, "spin moment of Ir": 0.0}, "vCPU_hours": 24, "longest_run": "Our DFT code, r²SCANh relaxation (24 atoms, 40 k-points, spin-polarised, 7 steps): 57 min on 16 vCPUs (Intel Xeon)"}]}, "without_a_value": [{"methods": ["revTPSS in VASP"], "why": "Our set-up doesn't run it."}, {"methods": ["r²SCAN-L in VASP"], "why": "Our set-up doesn't run it."}, {"methods": ["OFR2 in VASP"], "why": "Our set-up doesn't run it."}], "notes_on_the_results": {"notes_on_several_methods": [{"methods": ["BEEF-vdW", "optB88-vdW", "rVV10", "MS2", "r²SCAN in our DFT code", "r²SCAN+D3", "r²SCAN+D4", "r²SCAN+rVV10", "B3LYP", "r²SCANh"], "note": "Its relaxed structure has space group P-1."}]}}